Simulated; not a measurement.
{"formula": "SrZn(CO3)2", "space_group": "R-3", "property": "Seebeck coefficient against doping and temperature", "of": {"carriers": "holes"}, "method": {"name": "Boltzmann equation at a constant relaxation time, on r²SCAN's bands with spin–orbit coupling", "program": "The DFT code and BoltzTraP2 26.3.1", "known_error": "In our only tests with gaps over 1 eV in r²SCAN, on three oxides and TiCoSb, whose gaps reach 2.2 eV, it fell short of all 14 measured coefficients, typically by a third."}, "notes": ["BoltzTraP2 interpolated the bands from 247 k-points that symmetry leaves distinct, and misses further points near the edges by about 1 meV.", "Each mass is that of one parabolic band with as many holes and the same conductivity or Seebeck coefficient.", "The values without an axis are for grains of all orientations side by side.", "While one sign of carrier conducts, the coefficient depends on how the relaxation time changes with energy, and not on its length. The second set of values has scattering in proportion to the density of states, which in doped crystals missed measurements by more, nearly always falling short, and sometimes had the wrong sign.", "Doping only moves the Fermi level in the static crystal's bands, which is crude at 10²¹ per cm³. Phonon drag and polarons are left out, and whether the crystal can be so doped or so heated isn't calculated.", "The remaining notes are on the crystal's structure and ground state.", "The gap in r²SCAN is typically 20 to 30% too narrow, by our tests."], "caution": "Some of these results are doubtful; see the notes after them.", "values": {"net_doping_per_cm3": [1e+18, 1e+19, 1e+20, 1e+21], "seebeck_coefficient_microvolt_per_K": {"300 K": [744, 546, 349, 163], "600 K": [819, 620, 422, 227], "900 K": [859, 660, 462, 265]}, "seebeck_coefficient_with_scattering_by_density_of_states_microvolt_per_K": {"300 K": [682, 484, 288, 110], "600 K": [782, 584, 387, 198], "900 K": [842, 644, 446, 254]}, "seebeck_coefficient_by_axis_microvolt_per_K": {"a": {"300 K": [746, 548, 351, 165], "600 K": [824, 626, 428, 232], "900 K": [864, 666, 468, 271]}, "c": {"300 K": [736, 538, 340, 151], "600 K": [790, 591, 392, 193], "900 K": [819, 621, 422, 223]}}, "conductivity_over_relaxation_time_1e18_per_ohm_m_s": {"300 K": [0.0083, 0.083, 0.82, 7.6], "600 K": [0.006, 0.06, 0.59, 5.6], "900 K": [0.0048, 0.048, 0.48, 4.6]}, "conductivity_over_relaxation_time_by_axis_1e18_per_ohm_m_s": {"a": {"300 K": [0.01, 0.1, 1.0, 9.5], "600 K": [0.0076, 0.076, 0.76, 7.2], "900 K": [0.0063, 0.063, 0.63, 6.1]}, "c": {"300 K": [0.0042, 0.042, 0.42, 3.8], "600 K": [0.0026, 0.026, 0.26, 2.4], "900 K": [0.0018, 0.018, 0.18, 1.7]}}, "fermi_level_below_the_valence_band_top_eV": {"300 K": [-0.16, -0.1, -0.04, 0.03], "600 K": [-0.38, -0.27, -0.15, -0.02], "900 K": [-0.62, -0.45, -0.27, -0.08]}, "conductivity_mass_in_electron_masses": {"300 K": [3.4, 3.4, 3.4, 3.7], "600 K": [4.7, 4.7, 4.8, 5.1], "900 K": [5.8, 5.8, 5.9, 6.1]}, "seebeck_mass_in_electron_masses": {"300 K": [7.0, 7.0, 7.0, 6.9], "600 K": [6.2, 6.2, 6.2, 6.0], "900 K": [5.6, 5.6, 5.6, 5.5]}, "highest_power_factor_over_relaxation_time_1e10_W_per_m_K2_s": {"300 K": 20, "600 K": 29, "900 K": 32}, "doping_at_that_power_factor_per_cm3": {"300 K": 1e+21, "600 K": 1e+21, "900 K": 1e+21}, "seebeck_coefficient_at_that_power_factor_microvolt_per_K": {"300 K": 166, "600 K": 227, "900 K": 265}, "gap_of_these_bands_eV": 4.72}, "structure": {"cell": {"a": 4.907, "c": 16.633}, "sites": [["Sr", "3a", 0, 0, 0], ["Zn", "3b", 0, 0, 0.5], ["C", "6c", 0, 0, 0.239], ["O", "18f", 0.0503, 0.2836, 0.241]], "relaxed_in": "r²SCAN", "starting_structure": "a calculated one, made by putting other elements into a structure from the Materials Project or the Crystallography Open Database and relaxing it with the learned potential PET-OMat"}, "ground_state": {"method": "r²SCAN", "program": "dft", "energy_above_hull_meV_per_atom": 23, "magnetic_order": "none"}, "notes_on_the_results": {"notes": ["The bands have a gap of 4.72 eV, against a gap of 4.72 eV without spin–orbit coupling.", "Within 0.3 eV of their top, the valence bands have maxima at the zone-boundary point k = (0.5, 0, 0.5) (3 valleys). Here k is in the reciprocal axes of the conventional cell. Valleys with a barrier of under 15 meV between them count as one.", "The highest power factor is sought among the dopings of 10¹⁷ to 10²¹ per cm³ that give the coefficient the carriers' own sign, and leave the Fermi level within 0.5 eV of the gap. At 600 and 900 K it is still rising at one of those limits."]}, "run_times": {"this_property": ["r²SCAN+SOC single point with band energies, 2 runs (10 atoms, 81 k-points): 11 s (bands at 74 k-points) and 14 s (bands at 213 k-points) on 16 vCPUs (Intel Xeon).", "BoltzTraP2, band interpolation and Boltzmann transport (10 atoms, 8 bands, 247 irreducible k-points): 9 s on 4 vCPUs (Intel Xeon).", "BoltzTraP2, band interpolation and search for valleys (10 atoms, 8 bands, 247 irreducible k-points): 2 s on 4 vCPUs (Intel Xeon).", "Together these used 7.4 vCPU-minutes."]}}